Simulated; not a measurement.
{"formula": "Co4ZnAl5", "space_group": "P4/mmm", "property": "electric field gradients and quadrupole couplings", "method": {"name": "r²SCAN", "program": "dft", "known_error": "In our tests on 74 crystals, none a known magnet or with a U, 83 quadrupole couplings lay typically 10% from the measured ones, but small ones can be far off, and in four salts with nearly degenerate d orbitals Fe's Mössbauer splittings were mostly 1.6 to 3 times too large."}, "notes": ["The gradients are for atoms at rest. Vzz is the tensor's principal value of largest size. A coupling is the size of eQVzz/h, for the isotope's tabulated quadrupole moment Q (Stone, IAEA, INDC(NDS)-0833, 2021). A site's number counts its element's sites in the structure's order.", "The gradients are those of the magnetic state, whose order, uneven filling of the orbitals or slight distortion can give a site a gradient or an asymmetry that the structure's symmetry forbids. Where it makes a site's atoms differ, the largest is given. An NQR line leaves out the hyperfine field of that order, which would split it.", "The remaining notes are on the crystal's structure and ground state.", "r²SCAN puts the magnetic metals Cr, Fe and Co too low in energy beside many of their compounds, so one that has been made can seem unstable, most of all where that element is among its competing phases.", "r²SCAN can give a metal moments that are too large, or that the real one lacks, and can choose the wrong order."], "caution": "Some of these results are doubtful; see the notes after them.", "values": {"sites": {"Co1": {"Vzz_1e21_V_per_m2": 0.64, "asymmetry": 0.0, "isotope": "59Co", "quadrupole_coupling_size_MHz": 6.45, "highest_NQR_line_MHz": 1.38}, "Co2": {"Vzz_1e21_V_per_m2": -1.35, "asymmetry": 0.0, "isotope": "59Co", "quadrupole_coupling_size_MHz": 13.7, "highest_NQR_line_MHz": 2.93}, "Zn": {"Vzz_1e21_V_per_m2": -1.15, "asymmetry": 0.0, "isotope": "67Zn", "quadrupole_coupling_size_MHz": 3.38, "highest_NQR_line_MHz": 1.01}, "Al1": {"Vzz_1e21_V_per_m2": 0.09, "asymmetry": 0.0, "Vzz_axis": "along c", "isotope": "27Al", "quadrupole_coupling_size_MHz": 0.33, "highest_NQR_line_MHz": 0.099}, "Al2": {"Vzz_1e21_V_per_m2": 1.09, "asymmetry": 0.0, "Vzz_axis": "along c", "isotope": "27Al", "quadrupole_coupling_size_MHz": 3.87, "highest_NQR_line_MHz": 1.16}, "Al3": {"Vzz_1e21_V_per_m2": 0.13, "asymmetry": 0.0, "Vzz_axis": "along c (towards a neighbouring Al)", "isotope": "27Al", "quadrupole_coupling_size_MHz": 0.454, "highest_NQR_line_MHz": 0.136}}}, "structure": {"cell": {"a": 2.883, "c": 14.505}, "sites": [["Co", "2g", 0, 0, 0.2088], ["Co", "2g", 0, 0, 0.4041], ["Zn", "1a", 0, 0, 0], ["Al", "1d", 0.5, 0.5, 0.5], ["Al", "2h", 0.5, 0.5, 0.1199], ["Al", "2h", 0.5, 0.5, 0.3087]], "relaxed_in": "r²SCAN", "starting_structure": "a calculated one from the Alexandria database"}, "ground_state": {"method": "r²SCAN", "program": "dft", "energy_above_hull_meV_per_atom": 37, "magnetic_order": "antiferromagnetic"}, "notes_on_the_results": {"notes": ["By Löwdin's projections, Al1's p orbital along the axis of Vzz holds 0.79 electrons, and the two across it 0.81 each on average; Al2's p orbital along the axis of Vzz holds 0.90 electrons, and the two across it 0.86 each on average; Al3's p orbital along the axis of Vzz holds 0.79 electrons, and the two across it 0.81 each on average. These counts move charge from anions to cations, so they compare only between sites with like neighbours, and to about 0.03 electron. In our tests an imbalance of under 0.2 electron followed the gradient poorly.", "At Co1, Co2 and Zn, a coarser mesh of k-points may change the gradient by up to a quarter, or by 0.04 × 10²¹ V/m² where it is small."]}, "run_times": {"this_property": ["r²SCAN single point with electric field gradients, 2 runs (10 atoms, spin-polarised): 62 s (1,452 k-points) and 2.8 min (3,136 k-points) on 16 vCPUs (AMD EPYC).", "r²SCAN single point (10 atoms, 864 k-points, spin-polarised): 48 s on 16 vCPUs (AMD EPYC).", "Together these used 74 vCPU-minutes."]}}